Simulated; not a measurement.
{"formula": "Pb2NpS4", "space_group": "Pbam", "property": "Bader charges", "method": {"name": "r²SCAN+rVV10, with Bader's analysis of the density", "program": "our DFT code", "known_error": "In our tests on over 100 crystals, our DFT code's and VASP's mean charges of an element differed by 0.01 e in the median, and by about 0.3 e at most, in perchlorates, where our DFT code's match a calculation with all the electrons."}, "notes": ["A Bader charge is not an oxidation state: in a salt it's usually smaller, and in an alloy it also counts how the atoms share the space.", "Our own script averages the atoms' charges, and gives any maximum of the density on a bond between two like atoms of a non-metal or metalloid to those atoms.", "The values leave out spin–orbit coupling.", "The remaining notes are on the crystal's structure and ground state.", "A partly filled 5f shell has several states in r²SCAN, and a calculation can end in one that is up to 0.1 eV per atom above the lowest, with another gap and another ranking of the magnetic orders.", "The ground state's moments on neptunium are the spins alone, without the orbital moments that spin–orbit coupling brings. The real moments on neptunium, and their order, may be quite different, or they may vanish.", "r²SCAN puts the filled 5f levels of neptunium too high and the empty ones too low, so the real gap may be much wider than r²SCAN's.", "r²SCAN+rVV10 can choose the wrong magnetic order, or give one to a crystal that really has none."], "caution": "The crystal's structure or ground state is in some doubt; see the notes after the results.", "structure": {"cell": {"a": 7.318, "b": 12.31, "c": 4.099}, "sites": [["Pb", "4g", 0.1074, 0.3272, 0], ["Np", "2b", 0, 0, 0.5], ["S", "4g", 0.2357, 0.0425, 0], ["S", "4h", 0.1274, 0.7969, 0.5]], "relaxed_in": "r²SCAN+rVV10", "starting_structure": "a calculated one from the Alexandria database"}, "values": {"mean_charges_e": {"Pb": 1.1, "Np": 2.04, "S": -1.06}, "mean_basin_volumes_Å3": {"Pb": 25.1, "Np": 19.3, "S": 28.8}}, "ground_state": {"method": "r²SCAN+rVV10", "program": "our DFT code", "energy_above_hull_meV_per_atom": 17, "magnetic_order": "ferromagnetic", "kind_of_order_is_decided_in_this_method": false}, "notes_on_the_results": {"notes": ["The remaining notes are on the crystal's structure and ground state.", "The magnetic order is undecided, since the lowest states are too close to rank with confidence.", "The gap depends on the order: in r²SCAN+rVV10 and on the same k-points, another state, with opposed spins and no net moment, has a gap that is 0.11 eV wider."]}, "run_times": {"this_property": ["Our DFT code, r²SCAN+rVV10 single point with Bader charges (14 atoms, 112 k-points, spin-polarised): 1.7 min on 16 vCPUs (Intel Xeon)."]}}